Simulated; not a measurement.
{"formula": "C7H6N2O3", "space_group": "P2_1/c", "property": "refractive index and optical absorption", "method": {"name": "r²SCAN+rVV10 by independent particles, moved to HSE06's gap, without excitons, local fields, phonons or spin–orbit coupling", "program": "dft", "known_error": "In our tests on three crystals of molecules or rare-gas atoms the refractive index was 6 to 9% too high, partly because their relaxed cells are denser than the measured ones."}, "notes": ["Local fields, which are strong in a molecule or a molecular ion, would lower the index most along its bonds, and can halve the birefringence, though they hardly changed a carbonate's.", "The onsets rest on HSE06's gap, which is too narrow in such crystals, and leave out excitons, which lower a real edge and so take back much of that error, or reverse it. In our two tests, that gap lay 0.3 and 0.4 eV above the measured edge of absorption.", "The remaining notes are on the crystal's structure and ground state.", "In a crystal of molecules, the gap in r²SCAN+rVV10 was typically 35 to 45% narrower than by G₀W₀ in our tests."], "caution": "The crystal's structure or ground state is in some doubt; see the notes after the results.", "values": {"refractive_index_at_long_wavelengths": 1.88, "electronic_permittivity": 3.52, "refractive_index_at_589_nm": 1.97, "refractive_index_at_589_nm_by_polarisation": {"nearly perpendicular to the bc plane": 1.6, "along b": 2.05, "at 8° from c": 2.21}, "birefringence_at_long_wavelengths": 0.518, "birefringence_at_589_nm": 0.609, "abbe_number": 10, "onset_of_direct_absorption_at_1_per_μm_eV": 2.95, "onset_above_band_gap_eV": 0.04, "onset_of_direct_absorption_at_10_per_μm_eV": 3.98, "direct_absorption_at_589_nm_per_μm": 0, "efficiency_of_an_ideal_solar_cell_0.5_μm_thick_by_direct_absorption_percent": 4.9}, "structure": {"cell": {"a": 3.603, "b": 6.89, "c": 29.707, "beta": 110.22}, "sites": [["C", "4e", 0.0005, 0.068, 0.113], ["C", "4e", -0.0116, 0.5255, 0.6915], ["C", "4e", 0.1609, 0.2941, 0.3269], ["C", "4e", 0.1498, 0.1134, 0.9051], ["C", "4e", 0.0675, 0.1074, 0.1609], ["C", "4e", 0.2296, 0.2502, 0.3746], ["C", "4e", 0.2072, 0.1517, 0.9551], ["H", "4e", 0.0674, 0.1754, 0.0903], ["H", "4e", 0.2278, 0.1879, 0.304], ["H", "4e", 0.0472, 0.4897, 0.7287], ["H", "4e", 0.1321, 0.0355, 0.9753], ["H", "4e", 0.3473, 0.1093, 0.3884], ["H", "4e", 0.5324, 0.5506, 0.9671], ["O", "4e", 0.2588, 0.3387, 0.2208], ["O", "4e", 0.3575, 0.1009, 0.6543], ["O", "4e", 0.3579, 0.1817, 0.5229], ["N", "4e", 0.238, 0.2947, 0.18], ["N", "4e", 0.336, 0.1861, 0.4755]], "relaxed_in": "r²SCAN+rVV10", "starting_structure": "a measured one from the Crystallography Open Database"}, "ground_state": {"method": "r²SCAN+rVV10", "program": "dft", "energy_above_hull_meV_per_atom": 489, "magnetic_order": "none"}, "notes_on_the_results": {"notes": ["Every transition is moved up by 0.83 eV, which makes the least direct gap 2.93 eV, as in HSE06. That is also its band gap, to within 0.02 eV.", "The transition across r²SCAN+rVV10's least direct gap, at Γ, is weak: its Kane energy 2|p|²/m is 0.06 eV, as a mean over polarisations. That is summed over the 2 transitions within about 0.03 eV of the lowest. The first transition at that point whose mean Kane energy is 1 eV or more lies 1.19 eV higher.", "Some polarisation reaches 1 per μm at 2.94 eV, and at 3.11 eV all of them do, a spread of 0.17 eV. The first polarisation lies at 16° from c and the last at 45° from a, 81° apart.", "Up to 10 eV, the mean ε₂, smoothed by 0.1 eV, has 6 peaks, of which the lowest in energy and the most prominent are 0.82 at 3.3 eV, 9.4 at 4.4 eV, 3.8 at 5.6 eV and 3.1 at 6.7 eV.", "Sunlight (AM1.5G) offers 2.4 mA/cm² above the band gap of 2.91 eV, of which a film 500 nm thick on a mirror, with no reflection at its front, absorbs 2.1. With only the radiative loss of a perfect absorber with that gap, a film's efficiency would be 4.9%.", "The remaining notes are on the crystal's structure and ground state.", "The crystal's relaxation moved far from the starting structure.", "Its volume ends 9% smaller than in the measured structure from which it began. The calculation leaves out thermal and zero-point expansion."]}, "run_times": {"this_property": ["HSE06 single point with band energies (72 atoms, 18 k-points, bands at 7 k-points): 62 s on 32 vCPUs (Intel Xeon).", "r²SCAN+rVV10 single point with independent-particle optics (72 atoms, 28 k-points, 14-point k-mesh for the optics, 294 bands, k·p interpolation between the k-points): 95 s on 16 vCPUs (Intel Xeon).", "r²SCAN+rVV10 single point with independent-particle optics (72 atoms, 28 k-points, 1 k-point for the optics, 93 empty bands): 46 s on 16 vCPUs (Intel Xeon).", "Together these used 71 vCPU-minutes."]}}